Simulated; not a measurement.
{"material": "amorphous Si₇₉Ca₂₁ oxynitride with 56% N", "family": "silicate glasses and oxynitrides", "design": {"base": "Si", "second": "Ca", "second_percent": 21, "third": null, "third_percent": 0, "fourth": null, "fourth_percent": 0, "nitrogen": 56}, "nominal_atomic_percent": {"Ca": 8.76, "N": 32.65, "O": 25.65, "Si": 32.94}, "method": "One cell of this glass, which learned potentials quenched from the melt and DFT then relaxed. One cell's values scatter about the glass's. Springs kept the hot anions from pairing. So fast a quench leaves more disorder than a real glass has, and the composition may really crystallise or unmix. VASP then calculated the cells in r²SCAN+rVV10 at one k-point, without spin. A cell counts as relaxed if no force is over 0.15 eV/Å. A learned potential proposes how the ions follow a strain or a field, and directions in which it slides are pinned. That can leave one cell's modulus a fifth too high. The moduli are Voigt's averages, an upper bound. Neighbours are counted within 1.32 times the cation's usual distance to its three nearest anions, and their means are over the cations. The mean bond length averages each kind of bond's median. The formation energy is from the elements' crystals and molecules, whose runs had their own cutoff and k-meshes, with no correction. The electrons' responses are plain r²SCAN's. The spectrum is of independent electrons on a finer mesh, with the empty bands raised by HSE06's shift. Tauc's line is fitted where α is 30,000 to 200,000 per cm, and no gap is given where it ends well below the cells' lowest transitions. The index is at 633 nm, from ε∞ in a finite field, with that spectrum's dispersion.", "check_against_measurements": {"summary": "Against measurements on dense films and bulk glasses of oxides and oxynitrides, this method's mean error, and its root-mean-square error in a change, were: density 1% low and 5% (45 cases); Young's modulus 18% low and 21% (29 cases); index 1% high and 3% (34 cases); dielectric constant κ 3% low and 37% (76 cases); Tauc gap 13% low and 23% (31 cases, and 1 with no value). Over amorphous materials of all sorts, they were 1% high and 2% for 50 bond lengths, and 1% high and 13% for 53 coordination numbers. No formation energy or thermal conductivity was compared.", "properties": {"density": {"bar": "met", "least_change_taken_as_resolved": "12%"}, "Young's modulus": {"bar": "missed, with an error in a change of 21% (23% among films), against a bar of 11% and 64% for predicting no change", "least_change_taken_as_resolved": "26%"}, "refractive index": {"bar": "missed, with an error in a change of 4.1% among films, against a bar of 3.5% and 19% for predicting no change", "least_change_taken_as_resolved": "7%"}, "dielectric constant κ": {"bar": "missed, with an error in a change of 37% (45% among films), against a bar of 15% and 90% for predicting no change", "least_change_taken_as_resolved": "57%"}, "Tauc gap": {"bar": "missed, with an error in a change of 23%, against a bar of 9% and 39% for predicting no change", "least_change_taken_as_resolved": "26%"}, "mean bond length": {"bar": "missed, with an error in a change of 2.7% among films, against a bar of 2% and 22% for predicting no change", "least_change_taken_as_resolved": "4%"}, "mean coordination number": {"bar": "missed, with an error in a change of 13% (15% among films), against a bar of 10% and 69% for predicting no change", "least_change_taken_as_resolved": "17%"}}}, "atoms_in_the_cell": {"Ca": 9, "N": 32, "O": 25, "Si": 32}, "density_g_per_cm3": 2.864, "youngs_modulus_gpa": 148.409, "mean_coordination": 4.415, "mean_bond_length_angstrom": 1.925, "formation_energy_ev_per_atom": -1.978, "static_dielectric_constant": 8.588, "refractive_index": 1.84, "tauc_gap_ev": 4.692, "bulk_modulus_gpa": 98.193, "shear_modulus_gpa": 59.454, "electronic_dielectric_constant": 3.301, "hse06_gap_between_levels_at_gamma_ev": 4.008, "failures": [], "structure_from_the_learned_potential": {"cubic_cell_side_angstrom": 10.717, "positions_angstrom": {"Ca": [[4.2, 4.04, 10.641], [4.548, 0.416, 10.172], [0.996, 7.968, 1.071], [5.605, 10.036, 7.034], [1.646, 3.435, 4.065], [10.27, 4.002, 7.827], [10.517, 3.872, 0.879], [5.997, 5.401, 8.196], [4.239, 2.182, 6.472]], "N": [[7.011, 7.575, 1.882], [2.815, 7.727, 6.778], [4.245, 2.532, 1.897], [10.697, 6.974, 5.695], [1.871, 1.336, 5.082], [5.531, 6.353, 10.483], [9.397, 10.468, 6.392], [9.302, 6.403, 3.172], [6.342, 3.429, 9.597], [1.385, 6.805, 3.142], [8.156, 2.19, 5.182], [6.363, 3.457, 6.899], [2.738, 1.767, 10.488], [0.04, 8.258, 7.727], [8.823, 8.992, 3.897], [8.194, 7.848, 10.128], [5.483, 9.817, 3.008], [0.104, 6.454, 10.227], [2.839, 7.256, 9.666], [1.815, 4.319, 10.077], [8.15, 5.369, 10.667], [9.487, 9.01, 1.54], [6.757, 1.562, 3.007], [1.239, 0.161, 7.612], [8.909, 3.489, 2.771], [3.101, 4.152, 5.764], [5.641, 3.669, 4.256], [10.681, 2.389, 9.59], [1.385, 5.637, 7.749], [8.347, 1.87, 8.11], [5.137, 8.587, 5.412], [2.0, 2.778, 7.745]], "O": [[2.929, 9.641, 4.259], [4.952, 0.756, 5.07], [4.616, 8.678, 0.728], [9.096, 10.681, 10.038], [6.48, 3.88, 1.53], [8.463, 2.503, 0.142], [7.118, 10.406, 5.212], [8.188, 8.106, 6.407], [6.937, 9.921, 0.626], [3.941, 9.625, 8.65], [2.412, 0.603, 2.358], [10.467, 2.234, 6.46], [5.008, 5.945, 5.654], [4.058, 7.585, 3.215], [9.044, 6.168, 8.056], [7.975, 4.849, 5.061], [3.934, 4.668, 8.316], [5.01, 7.475, 7.805], [0.596, 9.985, 3.485], [9.345, 0.839, 2.933], [3.554, 5.07, 3.422], [10.582, 4.766, 4.415], [1.485, 2.976, 1.955], [5.605, 1.215, 8.23], [3.156, 6.395, 1.224]], "Si": [[8.543, 7.832, 2.659], [1.247, 7.142, 6.888], [1.56, 5.857, 9.51], [2.674, 4.373, 7.375], [6.66, 2.483, 8.242], [2.701, 1.996, 1.489], [8.462, 9.411, 0.149], [8.374, 9.441, 5.443], [9.006, 4.774, 3.781], [1.973, 0.158, 3.874], [0.042, 9.887, 7.286], [1.657, 2.67, 9.542], [8.367, 2.053, 3.411], [0.104, 6.392, 4.08], [7.357, 3.747, 0.152], [4.358, 8.962, 4.023], [5.665, 2.896, 2.637], [7.067, 6.724, 0.319], [9.811, 10.032, 2.95], [2.976, 6.464, 2.852], [4.469, 7.361, 6.221], [1.295, 1.541, 6.664], [3.523, 8.127, 8.342], [4.135, 7.174, 0.148], [4.36, 4.697, 4.81], [7.0, 3.521, 5.383], [9.222, 6.49, 9.776], [9.512, 7.317, 6.932], [5.99, 8.996, 1.635], [8.997, 1.49, 6.505], [9.224, 1.607, 9.657], [6.081, 0.356, 4.029]]}}, "structure_relaxed_by_dft": {"cubic_cell_side_angstrom": 10.691, "positions_angstrom": {"Ca": [[4.194, 4.041, 10.623], [4.581, 0.448, 10.161], [1.026, 7.976, 1.041], [5.71, 9.929, 7.104], [1.653, 3.386, 4.056], [10.247, 3.977, 7.832], [10.5, 3.902, 0.883], [5.965, 5.398, 8.161], [4.223, 2.123, 6.487]], "N": [[6.993, 7.556, 1.865], [2.794, 7.729, 6.766], [4.226, 2.546, 1.892], [10.661, 6.967, 5.668], [1.88, 1.298, 5.09], [5.505, 6.324, 10.447], [9.356, 10.447, 6.387], [9.293, 6.387, 3.144], [6.308, 3.418, 9.574], [1.392, 6.821, 3.116], [8.133, 2.194, 5.159], [6.329, 3.463, 6.879], [2.733, 1.745, 10.472], [0.015, 8.227, 7.724], [8.81, 8.967, 3.881], [8.162, 7.838, 10.07], [5.474, 9.791, 2.993], [0.103, 6.436, 10.214], [2.812, 7.256, 9.646], [1.807, 4.304, 10.065], [8.126, 5.356, 10.638], [9.457, 8.997, 1.513], [6.735, 1.566, 2.975], [1.228, 0.143, 7.63], [8.874, 3.494, 2.75], [3.095, 4.108, 5.757], [5.646, 3.69, 4.235], [10.656, 2.384, 9.611], [1.382, 5.615, 7.721], [8.342, 1.906, 8.083], [5.143, 8.584, 5.42], [1.993, 2.76, 7.744]], "O": [[2.92, 9.562, 4.234], [4.911, 0.772, 5.025], [4.595, 8.652, 0.728], [9.057, 10.655, 9.971], [6.445, 3.895, 1.52], [8.413, 2.482, 0.144], [7.09, 10.39, 5.182], [8.143, 8.091, 6.389], [6.908, 9.902, 0.6], [3.95, 9.63, 8.649], [2.434, 0.584, 2.367], [10.455, 2.228, 6.439], [4.968, 5.932, 5.66], [4.098, 7.527, 3.222], [9.018, 6.136, 8.027], [7.989, 4.852, 5.072], [3.92, 4.662, 8.307], [4.993, 7.484, 7.798], [0.596, 9.956, 3.472], [9.333, 0.846, 2.917], [3.515, 5.037, 3.426], [10.59, 4.754, 4.378], [1.46, 2.941, 1.953], [5.629, 1.187, 8.201], [3.147, 6.368, 1.216]], "Si": [[8.525, 7.812, 2.639], [1.23, 7.124, 6.874], [1.55, 5.838, 9.485], [2.663, 4.353, 7.363], [6.648, 2.486, 8.216], [2.695, 1.975, 1.493], [8.437, 9.391, 0.126], [8.347, 9.427, 5.418], [8.998, 4.769, 3.769], [1.982, 0.127, 3.876], [0.017, 9.858, 7.304], [1.655, 2.655, 9.532], [8.34, 2.053, 3.387], [0.115, 6.392, 4.056], [7.33, 3.744, 0.15], [4.372, 8.926, 4.015], [5.65, 2.904, 2.628], [7.039, 6.707, 0.302], [9.788, 10.009, 2.928], [2.98, 6.443, 2.846], [4.446, 7.362, 6.213], [1.294, 1.515, 6.666], [3.494, 8.142, 8.329], [4.115, 7.158, 0.138], [4.347, 4.674, 4.807], [6.989, 3.531, 5.372], [9.196, 6.475, 9.746], [9.471, 7.293, 6.9], [5.972, 8.971, 1.625], [8.971, 1.501, 6.481], [9.196, 1.618, 9.632], [6.054, 0.369, 4.005]]}}, "run_times": ["melt and quench on the learned potential PET-MAD-S 1.6 (with VASP's single points, to correct its pressure), 6 runs (98 to 103 atoms): 5,725 to 6,172 s each on 4 vCPUs (AMD EPYC).", "r²SCAN+rVV10 relaxation in VASP, 6 runs (98 to 103 atoms): 343 to 948 s each on 16 vCPUs (AMD EPYC, Intel Xeon).", "r²SCAN response to a field in VASP, 4 runs (98 to 103 atoms): 988 to 3,851 s each on 16 vCPUs (AMD EPYC, Intel Xeon).", "r²SCAN+rVV10 force constants in VASP, 4 runs (98 to 103 atoms): 360 to 636 s each on 16 vCPUs (AMD EPYC, Intel Xeon).", "r²SCAN+rVV10 elastic constants in VASP, 6 runs (98 to 103 atoms): 658 to 954 s each on 16 vCPUs (AMD EPYC, Intel Xeon).", "HSE06 levels in VASP, 4 runs (98 to 103 atoms): 145 to 216 s each on 16 vCPUs (AMD EPYC).", "r²SCAN optical spectrum in VASP, 4 runs (98 to 103 atoms): 536 to 866 s each on 16 vCPUs (AMD EPYC)."]}